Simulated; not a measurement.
{"formula": "MnInGaF6", "space_group": "P312", "property": "lattice thermal conductivity", "of": {"temperature_K": 300}, "method": {"name": "the phonons' Boltzmann equation with three-phonon, four-phonon and isotope scattering but none by spins, and wave-like tunnelling between branches, on forces from r²SCAN+U", "program": "The DFT code, phono3py 4.13 and FourPhonon 1.3, with our own scripts for the force constants", "known_error": "In our tests near 300 K, some in PBEsol, crystals that were too anharmonic for this method or had imaginary modes came out at 0.3 to 4 times the measured value."}, "notes": ["The crystal is taken as perfectly ordered, and any mixing of its elements on one kind of site, as in a solid solution, would usually lower the conductivity, and greatly if their masses differ widely.", "The forces are those of the ferromagnetic state that was calculated, at 0 K. Heat that the spins carry is left out, and so is their scattering of phonons. That scattering would lower the lattice's part, above all where the spins are disordered. In our test at 300 K, MnF₂, MnO and MnTe, and NiO and Fe₂O₃ with a U, came out at 0.7 to 1.4 times their measured conductivities, but Cr₂O₃ at 3.4 times.", "Wavevectors q are in the reciprocal axes of the conventional cell.", "The remaining notes are on the crystal's structure and ground state.", "In our tests on five chlorides and bromides, the gap in r²SCAN with a U was up to 1.5 eV too narrow. We have tested no fluoride, whose gap may be several eV too narrow.", "r²SCAN+U can choose the wrong magnetic order, or give one to a crystal that really has none."], "caution": "Some of these results are doubtful; see the notes after them.", "structure": {"cell": {"a": 5.434, "c": 5.819}, "sites": [["Mn", "1a", 0, 0, 0], ["In", "1d", "1/3", "2/3", 0.5], ["Ga", "1e", "2/3", "1/3", 0], ["F", "6l", 0.3639, 0.0594, 0.8158]], "relaxed_in": "r²SCAN+U (U = 1.7 eV on Mn)", "starting_structure": "a calculated one from the Alexandria database"}, "values": {"conductivity_W_per_m_K": null}, "ground_state": {"method": "r²SCAN+U", "program": "dft", "energy_above_hull_meV_per_atom": 32, "magnetic_order": "ferromagnetic", "kind_of_order_is_decided_in_this_method": false}, "notes_on_the_results": {"notes": ["The conductivity isn't settled, since at 300 K the calculated widths of its phonons are on average 10.6% of their frequencies, and we trust this perturbation theory only up to 8%. Without four-phonon scattering, whose calculated rates are unsure once they are so high, the mean width would be 5.0%. The fitted force constants give no imaginary phonon.", "The solution itself came to 0.68 W/(m K), as a mean over directions. That and the figures below may be far off, and count as no values. In our tests, crystals that were too anharmonic mostly came out at 0.4 to 0.9 times their measured conductivities, but CuI at 4 times. The force constants were fitted to the forces in 158 randomly displaced supercells, with Born charges found by perturbation theory with PBEsol+U, on the crystal as relaxed in that, with a U of 3.9 eV on Mn.", "By direction, the solution came to 0.82 W/(m K) in the plane of a and b, and 0.39 along c.", "The heat capacity is 2.18 MJ/(m³ K). In displacements as large as classical thermal motion's, the cubic forces are 21% of the harmonic ones. The strongest bonds set that figure, which says little of a loosely held atom. Over all the modes, most of which carry little heat, the phonons' widths are on average 10.6% of their frequencies, and would be 5.0% without four-phonon scattering. Four-phonon collisions make 37% of the scattering of those that carry the heat.", "Half of the heat is carried by phonons below 86 cm⁻¹, and nine tenths below 302, in a spectrum that reaches 510. Half is carried by free paths of over 0.90 nm, in modes that hold 6.8% of the heat capacity. Half is carried by phonons that are faster than 1.4 km/s, and half by those that live longer than 0.61 ps. These medians follow whichever modes still carry the heat, so more scattering can raise them. Those figures are of the mean over directions. In the worst one, half of the heat is carried by modes that hold 1.9% of the heat capacity, and the carriers' velocities have a median component that way of 0.90 km/s, and their lifetimes a median of 0.97 ps. In the best, those are 4.0%, 1.1 km/s and 0.59 ps.", "By frequency, in steps of 50 cm⁻¹ from zero, the shares of the heat are 40, 15, 14, 8, 9, 4, 4 and 3%, with 4% above 400. By branch, counted from the lowest at each wavevector, the first 6 carry 14, 15, 10, 1, 3 and 6%, and the other 21 together 50%.", "These are the 8 modes with the largest shares of the heat on this mesh of 1,089 wavevectors, each with its number of equivalent wavevectors, its frequency, speed and lifetime, and their joint share: branch 3 at q = (1/11, 0, 0), ×6, 28 cm⁻¹, 4.1 km/s, 3.2 ps, 4.3%; branch 1 at q = (1/11, 0, 1/9), ×12, 13 cm⁻¹, 1.9 km/s, 6.4 ps, 3.3%; branch 3 at q = (1/11, 0, 1/9), ×12, 31 cm⁻¹, 3.4 km/s, 1.7 ps, 2.8%; branch 2 at q = (1/11, 0, 0), ×6, 12 cm⁻¹, 1.8 km/s, 7.8 ps, 2.0%; branch 2 at q = (1/11, 0, 1/9), ×12, 15 cm⁻¹, 1.6 km/s, 5.3 ps, 1.8%; branch 1 at q = (1/11, 0, 0), ×6, 9 cm⁻¹, 1.2 km/s, 10 ps, 1.3%; branch 2 at q = (1/11, 1/11, 0), ×6, 20 cm⁻¹, 1.8 km/s, 5.2 ps, 1.1%; branch 1 at q = (1/11, 0, 2/9), ×12, 19 cm⁻¹, 1.7 km/s, 2.7 ps, 0.9%. The modes nearest Γ also stand for the longer waves that the mesh misses, so their shares, and those of the lowest frequencies, depend on the mesh. The four-phonon rates are sampled at random, so the lifetime and share of a mode that is scattered mostly that way can be far off.", "It would be 42% higher without four-phonon scattering, the same with one isotope of each element, and the same by relaxation times. Tunnelling between modes gives 50% of it, or 0.34 W/(m K), which is left out of the shares of the heat above. Our own correction for the longest sound waves, which phono3py's mesh samples poorly, gives 3% of the conductivity. In grains of 100 nm, whose walls scatter every phonon, it is 0.67 W/(m K), or 99% as much. That includes 0.34 W/(m K) of tunnelling, which was calculated again with the walls' scattering added to the modes' widths. Of the heat in those grains, tunnelling aside, half is carried below 91 cm⁻¹ and nine tenths below 305, and the lowest three branches carry 37%. With tunnelling, the conductivity within such a grain is 0.81 W/(m K) along a, 0.81 along b and 0.38 along c. Tunnelling isn't calculated again for the mean values without four-phonon scattering and with one isotope of each element, but is held at 0.34 W/(m K).", "By the fitted force constants, the lowest optical mode at Γ is 50 cm⁻¹, moving the atoms mostly along c, with 63% of its kinetic energy on In and 27% on F; and the lowest mode of the waves that double the cell, at M, is 17 cm⁻¹, with 46% of its kinetic energy on F, 25% on In, 15% on Ga and 14% on Mn. Under 40 cm⁻¹ the fit can be off by tens of cm⁻¹, and can hide a weak instability. A mode can be low because its atoms are heavy, so these shares needn't show which atom is held most loosely.", "At 300 K its phonons are strongly damped. Heat then also shifts their frequencies, which is left out, and can change the value by a third or more.", "A separate calculation of its harmonic spectrum, by frozen waves, found no imaginary mode at its own wavevectors.", "The remaining notes are on the crystal's structure and ground state.", "The magnetic order is undecided, since the lowest states are too close to rank with confidence.", "The gap depends on the order: in r²SCAN+U and on the same k-points, another state, with opposed spins and no net moment, has a gap that is 0.21 eV wider."]}, "run_times": {"this_property": ["Drawing of randomly displaced supercells: 2 s on 4 vCPUs (AMD EPYC).", "r²SCAN+U single point, 140 runs (spin-polarised): from 9 s (27 atoms, 12 k-points) to 20 s (45 atoms, 12 k-points) on 16 vCPUs (AMD EPYC), summing to 31 min.", "r²SCAN+U single point, 22 runs (spin-polarised): from 18 s (27 atoms, 2×2×2 k-mesh) to 29 s (36 atoms, 6 k-points) on 4 vCPUs (AMD EPYC), summing to 8.4 min.", "PBEsol+U single point (9 atoms, 81 k-points, spin-polarised): 9 s on 4 vCPUs (AMD EPYC).", "PBEsol+U relaxation (9 atoms, 81 k-points, spin-polarised, 7 steps): 21 s on 4 vCPUs (AMD EPYC).", "PBEsol+U relaxation (9 atoms, 7×7×7 k-mesh, spin-polarised, 2 steps): 9 s on 16 vCPUs (AMD EPYC).", "PBEsol+U single point with band energies, 3 runs (9 atoms, 7×7×7 k-mesh, spin-polarised): from 21 s (bands at 22 k-points) to 29 s (bands at 69 k-points) on 4 vCPUs (AMD EPYC), summing to 73 s.", "PBEsol+U DFPT permittivity and Born charges with their ground state (9 atoms, 81 k-points, further k-points of its own for the field's response, spin-polarised): 29 s on 16 vCPUs (AMD EPYC).", "phono3py and FourPhonon, phonon Boltzmann transport with three-phonon scattering and randomly sampled four-phonon processes, after a fit of force constants to given forces (9 atoms, 1,089 three-phonon q-points): 7.1 min on 16 vCPUs (AMD EPYC).", "Together these used 11 vCPU-hours."]}}